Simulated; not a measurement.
{"formula": "ZrNi4Ag", "space_group": "F-43m", "property": "optical response and colour of a metal", "method": {"name": "r²SCAN", "program": "dft", "known_error": "In our tests on 21 metals, its reflectance near 633 nm missed the measured one by 4 percentage points in the median, but by 19 to 28 in copper, TiN and AuAl₂, and in an earlier test by 38 in VN."}, "notes": ["The spectrum is that of independent particles, without local fields or spin–orbit coupling. The free electrons' damping isn't calculated, but taken as 0.1 eV. The transitions between bands are smeared by 0.1 eV, and their lifetimes, which would smooth peaks and dips, are left out.", "A reflectance is a flat surface's at normal incidence, and the colour is that of its mirror reflection in daylight. They and ε are means over polarisations. The film is free-standing and has that mean ε, and the sunlight is AM1.5G. The sphere is far smaller than the wavelength, and a value for a range is a mean over photon energy. The dip is the lowest clear local minimum from 390 to 750 nm, and its place is only rough.", "The lowest plasmon is taken as the first energy at which ε₁ rises through zero with an ε₂ under 2, or under 5 if that zero is sharp. The strongest peak of energy loss can lie far higher. Over 8 eV ε₁ often grazes zero, so the plasmon can be many eV wide, and another zero could have counted. Its energy hasn't been tested against measurement."], "caution": "The crystal's structure or ground state is in some doubt; see the notes after the results.", "values": {"unscreened_plasma_energy_of_free_electrons_eV": 3.63, "lowest_plasmon_eV": 8.65, "interband_onset_eV": null, "reflectance_percent": {"450 nm": 51, "550 nm": 59, "633 nm": 67, "650 nm": 68}, "permittivity_at_633_nm": {"ε1": -12, "ε2": 22}, "dip_in_reflectance": {"wavelength_nm": 420, "reflectance_percent": 48}, "interband_ε2": {"0.5 eV": 40, "0.75 eV": 95, "1 eV": 56, "1.25 eV": 40, "1.5 eV": 42, "2 eV": 20, "3 eV": 14, "5 eV": 8.3}, "plasmonic_quality_−ε1/ε2_at_633_nm": 0.54, "colour_CIELAB": {"L*": 82, "a*": 3, "b*": 9, "C*": 9}, "sunlight_absorbed_by_an_opaque_piece_percent": 37, "daylight_through_a_10_nm_film_percent": 25, "absorption_of_a_small_sphere_in_water_um2_per_um3": {"400 to 700 nm": 16, "700 to 1350 nm": 3.5}, "mean_interband_ε2_from_800_to_2500_nm": 57}, "structure": {"cell": {"a": 6.781}, "sites": [["Zr", "4a", 0, 0, 0], ["Ni", "16e", 0.6243, 0.6243, 0.6243], ["Ag", "4c", 0.25, 0.25, 0.25]], "relaxed_in": "r²SCAN", "starting_structure": "a calculated one, made by putting other elements into a structure from the Materials Project or the Crystallography Open Database and relaxing it with the learned potential PET-OMat"}, "ground_state": {"method": "r²SCAN", "program": "dft", "energy_above_hull_meV_per_atom": 0, "magnetic_order": "none", "kind_of_order_is_decided_in_this_method": false}, "notes_on_the_results": {"notes": ["The mean ε₁ first rises through zero at 0.40 eV, but with an ε₂ of 41 that is too damped to count as a plasmon. The lowest zero that is sharp, or has little loss, is the plasmon at 8.65 eV.", "Up to 8 eV, the mean ε₂ of the transitions between bands has a local peak of 95 at 0.8 eV. It is already over 1 at 0.3 eV, the lowest energy that is looked at, so no onset is given. A clear window, in which it stays under 1 just above the plasmon, is looked for only where the plasmon lies under 5 eV.", "The absorption of a small sphere of it in water has no strong, clear peak between 0.5 and 5 eV, but rises to 64 μm² per μm³ by 5 eV. The sphere's plasmon needs ε₁ near −3.5 and a small ε₂.", "The remaining notes are on the crystal's structure and ground state.", "The magnetic order is undecided, since the lowest states are too close to rank with confidence."]}, "run_times": {"this_property": ["r²SCAN single point with independent-particle optics (6 atoms, 9×9×9 k-mesh, 103 bands, k·p interpolation between the k-points): 40 s on 4 vCPUs (AMD EPYC)."]}}